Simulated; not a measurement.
{"formula": "HfTi7N8", "space_group": "Fm-3m", "property": "electric field gradients and quadrupole couplings", "method": {"name": "r²SCAN", "program": "dft", "known_error": "In our tests on 74 crystals, 83 quadrupole couplings of various elements lay typically 10% from the measured ones, and within 25% four times in five, though small ones can be far off."}, "notes": ["The gradients are for atoms at rest. Vzz is the tensor's principal value of largest size. A coupling is the size of eQVzz/h, for the isotope's tabulated quadrupole moment Q (Stone, IAEA, INDC(NDS)-0833, 2021). A site's number counts its element's sites in the structure's order.", "Spin–orbit coupling is left out, which can move the gradients at and beside Hf. In our tests it moved some heavy elements' by next to nothing, and Bi's in Bi₂Se₃ by over half."], "caution": "Some of these results are doubtful; see the notes after them.", "values": {"sites": {"Hf": {"Vzz_1e21_V_per_m2": 0.0}, "Ti1": {"Vzz_1e21_V_per_m2": 0.0}, "Ti2": {"Vzz_1e21_V_per_m2": null}, "N1": {"Vzz_1e21_V_per_m2": 0.0}, "N2": {"Vzz_1e21_V_per_m2": -0.72, "asymmetry": 0.0, "Vzz_axis": "along ⟨100⟩ (along its bonds to Hf and Ti)", "isotope": "14N", "quadrupole_coupling_size_MHz": 0.356, "highest_NQR_line_MHz": 0.267}}}, "structure": {"cell": {"a": 8.554}, "sites": [["Hf", "4a", 0, 0, 0], ["Ti", "4b", 0.5, 0.5, 0.5], ["Ti", "24d", 0, 0.25, 0.25], ["N", "8c", 0.25, 0.25, 0.25], ["N", "24e", 0.254, 0, 0]], "relaxed_in": "r²SCAN", "starting_structure": "an ordered model of a disordered alloy, made by putting other elements into a structure from the Materials Project or the Crystallography Open Database and relaxing it with the learned potential PET-OMat"}, "ground_state": {"method": "r²SCAN", "program": "dft", "energy_above_hull_meV_per_atom": 19, "magnetic_order": "none"}, "notes_on_the_results": {"notes": ["In 10²¹ V/m², Vzz comes out as +0.14 (asymmetry 0.98) at Ti2. That isn't given as a value, since it changes much with the k-points.", "By Löwdin's projections, N2's p orbital along the axis of Vzz holds 1.45 electrons, and the two across it 1.43 each on average. These counts move charge from anions to cations, so they compare only between sites with like neighbours, and to about 0.03 electron. In our tests an imbalance of under 0.2 electron followed the gradient poorly.", "Where the asymmetry is near 1, Vzz's sign and axis say little."]}, "run_times": {"this_property": ["r²SCAN single point with electric field gradients, 2 runs (16 atoms): 10 s (8×8×8 k-mesh) and 17 s (11×11×11 k-mesh) on 4 vCPUs (AMD EPYC).", "r²SCAN single point (16 atoms, 11×11×11 k-mesh): 24 s on 4 vCPUs (AMD EPYC).", "Together these used 3.4 vCPU-minutes."]}}